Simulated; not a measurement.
{"formula": "SrNi2P2", "space_group": "I4/mmm", "property": "plasma frequency and Fermi velocity", "method": {"name": "r²SCAN", "program": "The DFT code and BoltzTraP2 26.3.1", "known_error": "In our tests on 28 metals, its plasma frequencies missed the measured ones by 13% in the median and were mostly too high, most of all in the magnets Fe and FeSn, at 1.7 and 2.6 times the measured."}, "notes": ["BoltzTraP2 interpolated the bands from 210 irreducible k-points. The sums over the Fermi surface are at 300 K, without spin–orbit coupling. The plasma frequency is Drude's, unscreened. All electrons are taken to have one mean free path λ, which isn't calculated. Correlations that make electrons heavier are left out."], "values": {"plasma_frequency_eV": 4.88, "rms_fermi_velocity_1e5_m_per_s": 5.1, "resistivity_times_mean_free_path_1e-16_ohm_m2": 10.8, "lowest_plasma_frequency_eV": 3.05, "highest_plasma_frequency_eV": 5.58, "resistivity_times_mean_free_path_along_best_axis_1e-16_ohm_m2": 8.33, "resistivity_times_mean_free_path_along_worst_axis_1e-16_ohm_m2": 26.6}, "structure": {"cell": {"a": 3.888, "c": 11.101}, "sites": [["Sr", "2a", 0, 0, 0], ["Ni", "4d", 0, 0.5, 0.25], ["P", "4e", 0, 0, 0.3485]], "relaxed_in": "r²SCAN", "starting_structure": "a calculated one from the Materials Cloud three-dimensional crystals database, as copied in the data set Massive Atomic Diversity"}, "ground_state": {"method": "r²SCAN", "program": "dft", "energy_above_hull_meV_per_atom": 0, "magnetic_order": "none"}, "notes_on_the_results": {"notes": ["The plasma frequency is 5.58 eV in the ab plane and 3.05 along c, with a root mean square of 4.88.", "The resistivity times λ is 8.33 × 10⁻¹⁶ Ω m² in the ab plane and 26.6 along c, with a harmonic mean of 10.8."]}, "run_times": {"this_property": ["r²SCAN single point with band energies, 3 runs (5 atoms, 512 k-points): from 6 s (bands at 89 k-points) to 16 s (bands at 320 k-points) on 4 vCPUs (AMD EPYC), summing to 30 s.", "BoltzTraP2, band interpolation and Boltzmann transport, 2 runs (5 atoms, 4 bands): 6 s (89 irreducible k-points) and 6 s (210 irreducible k-points) on 4 vCPUs (AMD EPYC).", "Together these used 2.8 vCPU-minutes."]}}